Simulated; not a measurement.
{"material": "amorphous Si₀.₉P₀.₁O₂.₀₅ on SiGe", "family": "amorphous insulators on silicon, germanium and other cubic channels", "design": {"channel": "SiGe", "host": "Si", "guest": "P", "share": 0.1, "nitrogen": 0}, "what": "one periodic stack of amorphous Si₀.₉P₀.₁O₂.₀₅ and SiGe(001), with two interfaces", "formula": "Ge44O104P4Si83", "method": "A stack is periodic, with two abrupt interfaces on SiGe(001), and has no native oxide, interlayer, hydrogen or fixed charge. The insulator has just enough extra anions to take the electrons of the faces' cut bonds. The channel is an unstrained, ordered cell of eight atoms, and not a random alloy. The insulator was melted and quenched between the faces by the learned potential PET-MAD, with every mass set to 25 u, under restraints that keep the channel whole, its back bonds free of anions, the anions apart and the film unpolarised. Then r²SCAN relaxed it for up to about eight steps at one k-point, with the channel's inner planes held, and lined up the two sides by the potentials at their atoms. The insulator's edges are medians over 6 cells of the glass alone, which PET-MAD quenched and r²SCAN relaxed. They are from PBE0 with 1/ε∞ of exact exchange, in one snapshot of PET-MAD's zero-point and 300 K vibrations. The channel's edges are HSE06's at r²SCAN's lattice, with the valence edge raised as spin–orbit coupling raises r²SCAN's. The code is our DFT code, but for the channel's lattice and spin–orbit shift and the glass's ε∞, which are VASP's.", "check_against_measurements": {"summary": "This method failed its check, against internal photoemission from one group on 12 channels and photoemission from seven groups on silicon. Between channels, a change in the insulator's conduction edge over the channel's valence edge was 0.68 eV off (root mean square), where 0.5 was allowed and predicting no change gives 0.70. A change of insulator was 0.69 eV off for electrons, against 0.64, and 0.87 for holes, against 0.92. Without silica, both were about twice as far off as predicting no change. Against internal photoemission, the conduction edges of insulators other than silica lay 0.5 eV too low on silicon, on average, and 0.5 eV too high on germanium. Barriers for holes were 0.7 eV too high on average, and Al₂O₃'s and HfO₂'s on silicon 0.9 to 2.3 eV too high. Nine of the alloy channels weren't compared, SiGe among them. The channel's gap, which the barrier for electrons subtracts, is unchecked, as are the density, the permittivity and the bonds.", "properties": {}}, "caveats": ["The potential feels no long-range field, and it sets where the ions near the interface end up, and so the interface's dipole. Melting eight pairs again in r²SCAN moved their mean barriers by up to 0.7 eV, and the standard errors leave that out.", "A stack has a gap if r²SCAN gives it over 0.3 eV at its one k-point. The others are averaged in, and the mean is unsound if they are the majority.", "By our own rule, a cell is partly crystallised if its cations' strongest Bragg peak is over half a perfect crystal's. Glassy ones have 0.15 to 0.4 of it, and some lie between.", "The hybrid's gaps of these glasses can miss those of real films by about 2 eV either way. Silica's is 9.9 eV against a measured 8.9 (Afanas'ev and Stesmans, 2000)."], "this_stack": {"electron_barrier_ev": 2.763, "hole_barrier_ev": 6.078, "r2scan_gap_at_one_k_point_ev": 0.29}, "mean_of_all_stacks": {"electron_barrier_ev": 3.314, "hole_barrier_ev": 5.525, "percent_with_a_gap": 70.0}, "partly_crystallised": false, "strongest_bragg_peak_of_the_cations": 0.191, "mean_atom_of_the_channel_faces": {"bonds_to_insulator_anions": 2.062, "bonds_to_insulator_cations": 0.0, "bonds_along_the_face": 0.0, "share_with_under_four_bonds": 0.062}, "largest_force_left_ev_angstrom": 0.401, "quench_ps": 13.8, "structure_from_learned_potential": {"lattice_angstrom": [[11.106, 0.0, 0.0], [0.0, 11.106, 0.0], [0.0, 0.0, 32.486]], "sites_fractional": [["Si", 0.9897, 0.9608, 0.4293], ["Ge", 0.2772, 0.2721, 0.4323], ["Si", 0.9862, 0.5511, 0.4365], ["Ge", 0.2219, 0.7177, 0.4229], ["Si", 0.5132, 0.9797, 0.4356], ["Ge", 0.7636, 0.2539, 0.4233], ["Si", 0.4649, 0.4958, 0.4262], ["Ge", 0.7686, 0.7751, 0.4173], ["Si", 0.1219, 0.3628, 0.3886], ["Ge", 0.3891, 0.118, 0.3929], ["Si", 0.1233, 0.8731, 0.3835], ["Ge", 0.3698, 0.6191, 0.3781], ["Si", 0.6195, 0.3841, 0.3883], ["Ge", 0.8998, 0.1211, 0.3869], ["Si", 0.6238, 0.8892, 0.3822], ["Ge", 0.8812, 0.6288, 0.3802], ["Si", 0.008, 0.2477, 0.3419], ["Ge", 0.2527, 0.0052, 0.3449], ["Si", 0.0066, 0.7517, 0.3397], ["Ge", 0.2361, 0.4925, 0.341], ["Si", 0.5046, 0.249, 0.3452], ["Ge", 0.7554, 0.0104, 0.3423], ["Si", 0.504, 0.7528, 0.342], ["Ge", 0.7445, 0.5007, 0.3426], ["Si", 0.1223, 0.125, 0.2991], ["Ge", 0.3778, 0.375, 0.2991], ["Si", 0.1223, 0.625, 0.2991], ["Ge", 0.3778, 0.875, 0.2991], ["Si", 0.6223, 0.125, 0.2991], ["Ge", 0.8778, 0.375, 0.2991], ["Si", 0.6223, 0.625, 0.2991], ["Ge", 0.8778, 0.875, 0.2991], ["Si", 0.0027, 0.0, 0.2564], ["Ge", 0.2472, 0.25, 0.2564], ["Si", 0.0027, 0.5, 0.2564], ["Ge", 0.2472, 0.75, 0.2564], ["Si", 0.5027, 0.0, 0.2564], ["Ge", 0.7472, 0.25, 0.2564], ["Si", 0.5027, 0.5, 0.2564], ["Ge", 0.7472, 0.75, 0.2564], ["Si", 0.1223, 0.375, 0.2137], ["Ge", 0.3778, 0.125, 0.2137], ["Si", 0.1223, 0.875, 0.2137], ["Ge", 0.3778, 0.625, 0.2137], ["Si", 0.6223, 0.375, 0.2137], ["Ge", 0.8778, 0.125, 0.2137], ["Si", 0.6223, 0.875, 0.2137], ["Ge", 0.8778, 0.625, 0.2137], ["Si", 0.0027, 0.25, 0.1709], ["Ge", 0.2472, 0.0, 0.1709], ["Si", 0.0027, 0.75, 0.1709], ["Ge", 0.2472, 0.5, 0.1709], ["Si", 0.5027, 0.25, 0.1709], ["Ge", 0.7472, 0.0, 0.1709], ["Si", 0.5027, 0.75, 0.1709], ["Ge", 0.7472, 0.5, 0.1709], ["Si", 0.1223, 0.125, 0.1282], ["Ge", 0.3778, 0.375, 0.1282], ["Si", 0.1223, 0.625, 0.1282], ["Ge", 0.3778, 0.875, 0.1282], ["Si", 0.6223, 0.125, 0.1282], ["Ge", 0.8778, 0.375, 0.1282], ["Si", 0.6223, 0.625, 0.1282], ["Ge", 0.8778, 0.875, 0.1282], ["Si", 0.0052, 0.9965, 0.0869], ["Ge", 0.2493, 0.25, 0.0868], ["Si", 0.0042, 0.5006, 0.0854], ["Ge", 0.2499, 0.7491, 0.0834], ["Si", 0.5005, 0.0031, 0.0839], ["Ge", 0.7498, 0.2502, 0.0826], ["Si", 0.4939, 0.5094, 0.0865], ["Ge", 0.7493, 0.7472, 0.085], ["Si", 0.1421, 0.3898, 0.0456], ["Ge", 0.3841, 0.1414, 0.0413], ["Si", 0.1181, 0.871, 0.0423], ["Ge", 0.3861, 0.6384, 0.0375], ["Si", 0.6052, 0.3773, 0.047], ["Ge", 0.8881, 0.1138, 0.0402], ["Si", 0.6221, 0.8742, 0.0429], ["Ge", 0.8804, 0.6198, 0.042], ["Si", 0.0638, 0.2861, 0.9915], ["Ge", 0.2288, 0.0253, 0.0062], ["Si", 0.9831, 0.7612, 0.9999], ["Ge", 0.2737, 0.4915, 0.9965], ["Si", 0.487, 0.2852, 0.9955], ["Ge", 0.7683, 0.9684, 0.9999], ["Si", 0.5338, 0.7403, 0.9957], ["Ge", 0.7162, 0.5149, 0.0063], ["O", 0.0696, 0.9716, 0.4715], ["Si", 0.6288, 0.1324, 0.4914], ["P", 0.9735, 0.9167, 0.8005], ["O", 0.4031, 0.7271, 0.7675], ["P", 0.431, 0.7309, 0.4759], ["O", 0.7104, 0.2578, 0.7006], ["O", 0.3788, 0.41, 0.8656], ["O", 0.4834, 0.342, 0.6392], ["O", 0.3038, 0.5937, 0.822], ["O", 0.7447, 0.5424, 0.5996], ["O", 0.2454, 0.8022, 0.8204], ["O", 0.5079, 0.4575, 0.7091], ["O", 0.485, 0.8076, 0.9536], ["O", 0.611, 0.0843, 0.8209], ["Si", 0.7954, 0.3956, 0.796], ["O", 0.502, 0.149, 0.6867], ["O", 0.3802, 0.2097, 0.825], ["O", 0.4621, 0.8376, 0.4474], ["Si", 0.0174, 0.2471, 0.6653], ["O", 0.9024, 0.5615, 0.4773], ["O", 0.9042, 0.944, 0.5275], ["O", 0.5358, 0.5775, 0.8503], ["Si", 0.3564, 0.0312, 0.5825], ["O", 0.945, 0.0129, 0.9078], ["O", 0.7655, 0.3468, 0.5529], ["O", 0.366, 0.5544, 0.648], ["O", 0.837, 0.195, 0.9491], ["O", 0.8322, 0.9023, 0.8154], ["Si", 0.6503, 0.6594, 0.8622], ["O", 0.0269, 0.8823, 0.6202], ["Si", 0.0452, 0.973, 0.5209], ["O", 0.0285, 0.7873, 0.7131], ["O", 0.1718, 0.4928, 0.61], ["O", 0.7508, 0.592, 0.8897], ["O", 0.7188, 0.6943, 0.8198], ["O", 0.66, 0.0599, 0.7423], ["O", 0.7378, 0.4262, 0.9619], ["Si", 0.7738, 0.6131, 0.494], ["Si", 0.744, 0.8082, 0.7909], ["Si", 0.1525, 0.8567, 0.5961], ["O", 0.0214, 0.1524, 0.0074], ["O", 0.6806, 0.4498, 0.769], ["Si", 0.2286, 0.6022, 0.6364], ["O", 0.1254, 0.1931, 0.6935], ["Si", 0.4018, 0.1761, 0.7785], ["O", 0.1891, 0.5253, 0.9502], ["O", 0.8973, 0.1619, 0.6622], ["Si", 0.8824, 0.8863, 0.6277], ["O", 0.8126, 0.9859, 0.5985], ["O", 0.8073, 0.7841, 0.7463], ["O", 0.7265, 0.1017, 0.5273], ["O", 0.8516, 0.3706, 0.8968], ["O", 0.0236, 0.4141, 0.4233], ["Si", 0.4134, 0.4328, 0.6707], ["O", 0.9937, 0.5641, 0.7344], ["Si", 0.0952, 0.6621, 0.722], ["Si", 0.9077, 0.8652, 0.7212], ["O", 0.6814, 0.4992, 0.499], ["O", 0.8786, 0.8548, 0.9892], ["O", 0.3715, 0.799, 0.8886], ["O", 0.7348, 0.9884, 0.9472], ["O", 0.5237, 0.0305, 0.4841], ["O", 0.0715, 0.2741, 0.6205], ["Si", 0.4195, 0.2699, 0.8691], ["Si", 0.8648, 0.5052, 0.8784], ["O", 0.5041, 0.9801, 0.9006], ["O", 0.1503, 0.9165, 0.8808], ["Si", 0.5828, 0.0058, 0.7813], ["Si", 0.5467, 0.417, 0.7546], ["O", 0.1732, 0.6856, 0.8903], ["O", 0.3478, 0.2094, 0.9063], ["O", 0.4487, 0.4472, 0.7887], ["O", 0.5935, 0.2718, 0.5024], ["Si", 0.2338, 0.8027, 0.871], ["O", 0.4283, 0.1226, 0.6118], ["O", 0.8257, 0.7579, 0.6144], ["O", 0.4527, 0.9267, 0.5696], ["O", 0.2292, 0.0417, 0.9521], ["O", 0.5663, 0.2076, 0.967], ["O", 0.0437, 0.7088, 0.9584], ["O", 0.0766, 0.1092, 0.5354], ["O", 0.9639, 0.4455, 0.5786], ["Si", 0.8414, 0.3391, 0.9452], ["Si", 0.9986, 0.4195, 0.734], ["O", 0.2936, 0.7278, 0.4761], ["O", 0.4847, 0.6101, 0.4612], ["O", 0.5643, 0.2628, 0.871], ["O", 0.6585, 0.1744, 0.6287], ["Si", 0.7133, 0.3588, 0.5069], ["O", 0.988, 0.5559, 0.8986], ["O", 0.1653, 0.6214, 0.6809], ["O", 0.249, 0.9627, 0.6068], ["Si", 0.7401, 0.6793, 0.5847], ["O", 0.6745, 0.1286, 0.4436], ["O", 0.1235, 0.8729, 0.5467], ["O", 0.8981, 0.3616, 0.7632], ["O", 0.2127, 0.7271, 0.6097], ["O", 0.6283, 0.6353, 0.9837], ["Si", 0.7806, 0.9825, 0.5493], ["O", 0.1299, 0.1475, 0.8865], ["O", 0.6122, 0.8673, 0.7852], ["O", 0.5964, 0.774, 0.8877], ["O", 0.0083, 0.0344, 0.8277], ["O", 0.2171, 0.2236, 0.4801], ["Si", 0.0987, 0.6139, 0.9252], ["O", 0.1653, 0.2652, 0.9562], ["Si", 0.5165, 0.1991, 0.6395], ["O", 0.9458, 0.9734, 0.7538], ["O", 0.1086, 0.6249, 0.4442], ["O", 0.6003, 0.7286, 0.5872], ["Si", 0.0942, 0.3857, 0.5893], ["O", 0.8081, 0.3531, 0.6323], ["Si", 0.2124, 0.2838, 0.7194], ["O", 0.291, 0.2035, 0.7499], ["O", 0.3861, 0.3847, 0.9803], ["Si", 0.6706, 0.1884, 0.8484], ["O", 0.4824, 0.7507, 0.5189], ["Si", 0.2211, 0.1664, 0.925], ["O", 0.7442, 0.2772, 0.818], ["O", 0.7938, 0.6765, 0.5382], ["Si", 0.1934, 0.1962, 0.5279], ["O", 0.2986, 0.3609, 0.6893], ["O", 0.7602, 0.1212, 0.8782], ["P", 0.4916, 0.8515, 0.9072], ["Si", 0.4196, 0.5097, 0.8328], ["O", 0.1819, 0.6704, 0.7626], ["O", 0.8093, 0.3127, 0.4727], ["Si", 0.8174, 0.0771, 0.9204], ["O", 0.6727, 0.8892, 0.5393], ["Si", 0.8231, 0.424, 0.5898], ["O", 0.96, 0.3721, 0.9727], ["O", 0.8748, 0.8773, 0.44], ["O", 0.3771, 0.3956, 0.4467], ["O", 0.4435, 0.0396, 0.7705], ["P", 0.2929, 0.7019, 0.7902], ["O", 0.8581, 0.909, 0.6767], ["O", 0.1668, 0.3239, 0.5514], ["Si", 0.6061, 0.1752, 0.7198], ["O", 0.7121, 0.7079, 0.4632], ["O", 0.1325, 0.3743, 0.7473], ["O", 0.8575, 0.487, 0.8285], ["O", 0.3064, 0.116, 0.5457], ["Si", 0.0557, 0.0266, 0.8759], ["Si", 0.7701, 0.2323, 0.6548], ["O", 0.5285, 0.2587, 0.756], ["O", 0.9792, 0.3729, 0.6874], ["Si", 0.5502, 0.8293, 0.5553]]}, "structure_after_r2scan": {"lattice_angstrom": [[11.106, 0.0, 0.0], [0.0, 11.106, 0.0], [0.0, 0.0, 32.486]], "sites_fractional": [["Si", 0.989, 0.9584, 0.4288], ["Ge", 0.2725, 0.2712, 0.4325], ["Si", 0.9847, 0.5524, 0.4352], ["Ge", 0.2211, 0.7181, 0.422], ["Si", 0.5068, 0.9759, 0.4344], ["Ge", 0.7639, 0.2514, 0.4237], ["Si", 0.4614, 0.4933, 0.4266], ["Ge", 0.7664, 0.7764, 0.4178], ["Si", 0.1203, 0.3628, 0.3888], ["Ge", 0.3839, 0.1165, 0.393], ["Si", 0.1222, 0.8718, 0.3829], ["Ge", 0.3703, 0.6204, 0.3783], ["Si", 0.6188, 0.3821, 0.3897], ["Ge", 0.9009, 0.1222, 0.3872], ["Si", 0.6241, 0.8893, 0.3822], ["Ge", 0.8766, 0.6305, 0.3799], ["Si", 0.0082, 0.2483, 0.3415], ["Ge", 0.2513, 0.0036, 0.3439], ["Si", 0.0049, 0.7502, 0.3392], ["Ge", 0.2351, 0.4912, 0.3414], ["Si", 0.5031, 0.2477, 0.3455], ["Ge", 0.7561, 0.0102, 0.342], ["Si", 0.5035, 0.7536, 0.3415], ["Ge", 0.7425, 0.498, 0.3425], ["Si", 0.1223, 0.125, 0.2991], ["Ge", 0.3778, 0.375, 0.2991], ["Si", 0.1223, 0.625, 0.2991], ["Ge", 0.3778, 0.875, 0.2991], ["Si", 0.6223, 0.125, 0.2991], ["Ge", 0.8778, 0.375, 0.2991], ["Si", 0.6223, 0.625, 0.2991], ["Ge", 0.8778, 0.875, 0.2991], ["Si", 0.0027, 0.0, 0.2564], ["Ge", 0.2472, 0.25, 0.2564], ["Si", 0.0027, 0.5, 0.2564], ["Ge", 0.2472, 0.75, 0.2564], ["Si", 0.5027, 0.0, 0.2564], ["Ge", 0.7472, 0.25, 0.2564], ["Si", 0.5027, 0.5, 0.2564], ["Ge", 0.7472, 0.75, 0.2564], ["Si", 0.1223, 0.375, 0.2137], ["Ge", 0.3778, 0.125, 0.2137], ["Si", 0.1223, 0.875, 0.2137], ["Ge", 0.3778, 0.625, 0.2137], ["Si", 0.6223, 0.375, 0.2137], ["Ge", 0.8778, 0.125, 0.2137], ["Si", 0.6223, 0.875, 0.2137], ["Ge", 0.8778, 0.625, 0.2137], ["Si", 0.0027, 0.25, 0.1709], ["Ge", 0.2472, 0.0, 0.1709], ["Si", 0.0027, 0.75, 0.1709], ["Ge", 0.2472, 0.5, 0.1709], ["Si", 0.5027, 0.25, 0.1709], ["Ge", 0.7472, 0.0, 0.1709], ["Si", 0.5027, 0.75, 0.1709], ["Ge", 0.7472, 0.5, 0.1709], ["Si", 0.1223, 0.125, 0.1282], ["Ge", 0.3778, 0.375, 0.1282], ["Si", 0.1223, 0.625, 0.1282], ["Ge", 0.3778, 0.875, 0.1282], ["Si", 0.6223, 0.125, 0.1282], ["Ge", 0.8778, 0.375, 0.1282], ["Si", 0.6223, 0.625, 0.1282], ["Ge", 0.8778, 0.875, 0.1282], ["Si", 0.0027, 0.9978, 0.0868], ["Ge", 0.2517, 0.2457, 0.0859], ["Si", 0.0019, 0.5017, 0.086], ["Ge", 0.2423, 0.7541, 0.0837], ["Si", 0.4972, 0.0078, 0.084], ["Ge", 0.7439, 0.2544, 0.0838], ["Si", 0.4912, 0.5106, 0.0863], ["Ge", 0.7468, 0.7482, 0.085], ["Si", 0.1326, 0.3823, 0.0473], ["Ge", 0.3736, 0.1285, 0.0385], ["Si", 0.1247, 0.8868, 0.0413], ["Ge", 0.3733, 0.6376, 0.0375], ["Si", 0.6008, 0.3769, 0.0469], ["Ge", 0.8726, 0.1128, 0.0433], ["Si", 0.6121, 0.872, 0.0435], ["Ge", 0.8808, 0.6225, 0.0419], ["Si", 0.05, 0.28, 0.993], ["Ge", 0.2902, 0.9586, 0.9989], ["Si", 0.9868, 0.7696, 0.0026], ["Ge", 0.2624, 0.4837, 0.9991], ["Si", 0.4784, 0.2803, 0.9967], ["Ge", 0.7634, 0.9629, 0.0031], ["Si", 0.523, 0.7367, 0.9972], ["Ge", 0.7136, 0.5168, 0.0084], ["O", 0.0675, 0.9667, 0.4718], ["Si", 0.6261, 0.1293, 0.4905], ["P", 0.9588, 0.9111, 0.8028], ["O", 0.3886, 0.7215, 0.7697], ["P", 0.4271, 0.7284, 0.4762], ["O", 0.6986, 0.2548, 0.7017], ["O", 0.3636, 0.405, 0.8677], ["O", 0.471, 0.3375, 0.6411], ["O", 0.2879, 0.5851, 0.8229], ["O", 0.7438, 0.5381, 0.6008], ["O", 0.2288, 0.7939, 0.822], ["O", 0.4943, 0.4519, 0.7115], ["O", 0.4823, 0.7828, 0.9504], ["O", 0.5983, 0.0823, 0.8222], ["Si", 0.784, 0.3919, 0.7986], ["O", 0.4899, 0.1469, 0.6892], ["O", 0.3677, 0.2043, 0.8278], ["O", 0.4649, 0.8323, 0.4476], ["Si", 0.0054, 0.2398, 0.6676], ["O", 0.9024, 0.562, 0.4765], ["O", 0.8986, 0.9457, 0.5274], ["O", 0.52, 0.5743, 0.8524], ["Si", 0.3525, 0.0242, 0.5836], ["O", 0.9309, 0.0139, 0.9101], ["O", 0.754, 0.3437, 0.5529], ["O", 0.3534, 0.5494, 0.6503], ["O", 0.8215, 0.1996, 0.9495], ["O", 0.8172, 0.8931, 0.8159], ["Si", 0.6358, 0.6581, 0.8615], ["O", 0.0207, 0.8818, 0.621], ["Si", 0.0406, 0.9684, 0.5209], ["O", 0.0145, 0.7806, 0.7142], ["O", 0.1604, 0.4845, 0.6121], ["O", 0.739, 0.5951, 0.8889], ["O", 0.6999, 0.6845, 0.8173], ["O", 0.6483, 0.0573, 0.7441], ["O", 0.7338, 0.4355, 0.9621], ["Si", 0.7736, 0.611, 0.4936], ["Si", 0.7283, 0.8016, 0.7906], ["Si", 0.1442, 0.8498, 0.5965], ["O", 0.9896, 0.1557, 0.0078], ["O", 0.6694, 0.4451, 0.7708], ["Si", 0.2157, 0.595, 0.6384], ["O", 0.1131, 0.187, 0.6962], ["Si", 0.3901, 0.172, 0.7815], ["O", 0.176, 0.5184, 0.9526], ["O", 0.8849, 0.1553, 0.6637], ["Si", 0.8759, 0.8834, 0.6284], ["O", 0.8057, 0.982, 0.5989], ["O", 0.7908, 0.7812, 0.7456], ["O", 0.7149, 0.0987, 0.5292], ["O", 0.842, 0.3728, 0.8972], ["O", 0.0204, 0.4145, 0.4225], ["Si", 0.4007, 0.4273, 0.673], ["O", 0.9792, 0.5578, 0.7357], ["Si", 0.0808, 0.6558, 0.7237], ["Si", 0.8953, 0.8608, 0.7224], ["O", 0.6812, 0.4972, 0.4978], ["O", 0.8771, 0.8563, 0.9899], ["O", 0.3613, 0.8075, 0.8873], ["O", 0.7245, 0.9885, 0.9509], ["O", 0.5186, 0.0309, 0.4823], ["O", 0.0616, 0.2655, 0.6229], ["Si", 0.4059, 0.2655, 0.8725], ["Si", 0.8549, 0.5079, 0.8797], ["O", 0.4982, 0.9785, 0.9068], ["O", 0.1289, 0.9048, 0.8815], ["Si", 0.5704, 0.0029, 0.783], ["Si", 0.5349, 0.4131, 0.7573], ["O", 0.172, 0.6776, 0.8933], ["O", 0.3353, 0.2049, 0.9091], ["O", 0.437, 0.4419, 0.7912], ["O", 0.5908, 0.2699, 0.4997], ["Si", 0.2214, 0.798, 0.8731], ["O", 0.4149, 0.1172, 0.6148], ["O", 0.8223, 0.7541, 0.6145], ["O", 0.4547, 0.9247, 0.5715], ["O", 0.2258, 0.027, 0.9516], ["O", 0.5596, 0.2216, 0.9638], ["O", 0.0404, 0.7112, 0.9603], ["O", 0.0756, 0.1032, 0.5359], ["O", 0.9568, 0.4315, 0.5786], ["Si", 0.8331, 0.3429, 0.9462], ["Si", 0.9845, 0.4133, 0.7359], ["O", 0.2899, 0.73, 0.476], ["O", 0.4791, 0.6055, 0.463], ["O", 0.5511, 0.2616, 0.8721], ["O", 0.6454, 0.1676, 0.6307], ["Si", 0.71, 0.3564, 0.506], ["O", 0.9765, 0.5619, 0.9], ["O", 0.1502, 0.6142, 0.6824], ["O", 0.2452, 0.9517, 0.6064], ["Si", 0.7382, 0.674, 0.5848], ["O", 0.6841, 0.1212, 0.4448], ["O", 0.1143, 0.8655, 0.5472], ["O", 0.8846, 0.3551, 0.7651], ["O", 0.1993, 0.7188, 0.611], ["O", 0.6254, 0.6372, 0.9869], ["Si", 0.7743, 0.9797, 0.5495], ["O", 0.1223, 0.1379, 0.8882], ["O", 0.5978, 0.8641, 0.7855], ["O", 0.5845, 0.7802, 0.8827], ["O", 0.9905, 0.0273, 0.8301], ["O", 0.2174, 0.223, 0.4816], ["Si", 0.0902, 0.6117, 0.9282], ["O", 0.153, 0.2514, 0.9591], ["Si", 0.504, 0.1945, 0.6419], ["O", 0.9328, 0.9669, 0.7556], ["O", 0.1087, 0.6233, 0.4429], ["O", 0.5981, 0.7226, 0.5869], ["Si", 0.087, 0.375, 0.5911], ["O", 0.7971, 0.3438, 0.6321], ["Si", 0.2001, 0.2788, 0.7217], ["O", 0.2809, 0.2025, 0.7526], ["O", 0.3758, 0.3807, 0.9825], ["Si", 0.6575, 0.1848, 0.8511], ["O", 0.4749, 0.7498, 0.5198], ["Si", 0.2115, 0.1526, 0.9286], ["O", 0.7317, 0.2743, 0.8206], ["O", 0.7935, 0.6699, 0.5387], ["Si", 0.1925, 0.1902, 0.5288], ["O", 0.2851, 0.3548, 0.6907], ["O", 0.7452, 0.1143, 0.8802], ["P", 0.483, 0.8488, 0.9081], ["Si", 0.4049, 0.5044, 0.8353], ["O", 0.1689, 0.6644, 0.7634], ["O", 0.8104, 0.3104, 0.4733], ["Si", 0.8035, 0.0778, 0.9233], ["O", 0.6703, 0.8825, 0.5387], ["Si", 0.8153, 0.4161, 0.59], ["O", 0.9549, 0.3736, 0.9719], ["O", 0.8729, 0.8781, 0.4405], ["O", 0.3714, 0.3954, 0.4471], ["O", 0.4311, 0.0362, 0.772], ["P", 0.2781, 0.6953, 0.7922], ["O", 0.8504, 0.9056, 0.6772], ["O", 0.165, 0.3143, 0.5544], ["Si", 0.5949, 0.173, 0.722], ["O", 0.7109, 0.7081, 0.464], ["O", 0.1192, 0.3699, 0.7489], ["O", 0.8483, 0.4861, 0.8295], ["O", 0.3048, 0.1079, 0.5462], ["Si", 0.0419, 0.0214, 0.8785], ["Si", 0.7579, 0.2262, 0.6561], ["O", 0.5178, 0.2552, 0.7583], ["O", 0.9654, 0.3656, 0.6892], ["Si", 0.5477, 0.8247, 0.5556]]}, "definitions": "The barrier for holes is the channel's valence edge less the insulator's, and that for electrons is the insulator's conduction edge less the channel's. By our own rule, the glass's valence edge passes over one filled level for every 20 anions, which in oxides usually puts it 0.2 to 0.7 eV under the highest, and with nitrogen can put it further. Its conduction edge passes over up to as many empty levels that are spread over fewer than ten atoms.", "run_times": ["r²SCAN and HSE06 on the channel's crystal in our DFT code (8 atoms): 40 s on 16 vCPUs (AMD EPYC).", "melt, quench and vibrations of the glass with PET-MAD, 6 runs (116 atoms): 1,612 to 3,331 s each on 4 vCPUs (AMD EPYC, Intel Xeon).", "r²SCAN relaxation of the glass in our DFT code, 6 runs (116 atoms): 200 to 483 s each on 16 vCPUs (AMD EPYC).", "levels of the glass in our DFT code, once with HSE06 and twice with dielectric-dependent PBE0, 6 runs (116 atoms): 255 to 432 s each on 16 vCPUs (AMD EPYC, Intel Xeon).", "melt and quench of the insulator on the channel with PET-MAD, 10 runs (235 atoms): 548 to 1,194 s each on 16 vCPUs (AMD EPYC, Intel Xeon).", "r²SCAN relaxation of the stack in our DFT code, 10 runs (235 atoms): 159 to 817 s each on 16 vCPUs (AMD EPYC, Intel Xeon)."]}